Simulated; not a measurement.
{"material": "Cd₀.₂₅Zn₀.₇₅O/ZnO on In₀.₂₅Ga₀.₇₅N(0001)", "family": "junctions of wurtzite nitrides and oxides", "design": {"substrate": "In0.25Ga0.75N", "face": "0001", "first": "Cd0.25Zn0.75O", "second": "ZnO"}, "junction": "Cd₀.₂₅Zn₀.₇₅O/ZnO on In₀.₂₅Ga₀.₇₅N(0001)", "substrate": "In0.25Ga0.75N", "face": "0001", "method": "VASP. Each layer is strained to the substrate's lattice and relaxed in r²SCAN+rVV10. Its band edges are HSE06's, plus the shift that spin–orbit coupling gives the valence edge in r²SCAN. A superlattice of the two, relaxed in r²SCAN, lines them up. An alloy's conduction edge is the centre of its lowest unfolded valley.", "check_against_measurements": {"summary": "Against ten measured wurtzite junctions, all with GaN or ZnO as one side, changes in the barrier for holes were worse than predicting none. That comes from ScAlN on GaN, which missed a second-hand value (Jin et al., 2020, as quoted by Lonergan et al., 2026) by 0.79 eV. Our DFT code gives the same barrier within 0.01, and the cause is unchecked. Scandium was left out of these rules after that was seen. The other nine missed by 0.07 on average, where their measured barriers average only 0.11 and none is over 0.25, so they miss the bar too. Of four barriers for electrons, two came out at about half the measured value, and one at over twice it. Larger barriers are unchecked, and the gaps weren't scored.", "properties": {"barrier for electrons": {"bar": "missed, with only four measured junctions against the six needed, which were 0.18 eV off on barriers that average 0.33", "least_change_taken_as_resolved": "0.35 eV"}, "barrier for holes": {"bar": "missed, with an error in a change of 0.25 eV, or 0.09 without one junction with scandium, where predicting no change has 0.17 and the bar is half of that", "least_change_taken_as_resolved": "0.35 eV"}}, "failed": {"barrier for holes, counting one junction with scandium, which was then left out of the family": "an error in a change of 0.25 eV, against a bar of 0.09 and 0.17 for predicting no change"}}, "limits": "The atoms are at rest and the interfaces abrupt. Each layer is taken as coherent and uniform, whether or not it could be grown so. This method's gaps are mostly too small, by up to about 0.3 eV in cubic III–V compounds, 0.5 in cubic II–VI ones and 0.9 in ZnO, so it can close a narrow gap that is really open. On this polar face the layers' polarisation gives them fields. The barriers are the steps at the interfaces, without those. An alloy's small cell can split its top valence bands without any strain, which lifts its valence edge. The small cell also mixes the valleys, so the conduction edge can lie 0.3 eV above the cell's lowest level, and is then uncertain by about 0.1. The line-up is the mean over two cuts of the alloy's cell, of which the first is shown.", "definition": "A barrier is the step in energy that a carrier meets in passing from the first layer into the second, as the mean of the superlattice's two interfaces. For electrons it is the second layer's conduction edge less the first's, and for holes the first layer's valence edge less the second's.", "barriers_eV": {"HSE06": {"electrons": 0.488, "holes": 0.117}, "HSE06 with spin–orbit coupling": {"electrons": 0.488, "holes": 0.106}}, "alignment_as_calculated": "of type I, with both carriers in the first layer, though its smaller barrier is near enough to zero for the method's error to change the type", "fields_along_0001_in_the_superlattices_layers_MV_per_cm": [-3.9, 4.7], "first_layer": {"material": "Cd0.25Zn0.75O", "cell": "one special quasirandom structure of 32 atoms", "unstrained_a_by_Vegards_law_A": 3.32, "mean_strain_in_plane_percent": -1.45, "strain_along_growth_axis_percent": 1.38, "mean_tensile_stress_in_plane_GPa": -2.3, "mean_bond_lengths_A": {"Cd–O": 2.162, "Zn–O": 1.975}, "band_gap_eV": {"HSE06": 1.894, "HSE06 with spin–orbit coupling": 1.885}, "HSE06_valleys_above_conduction_edge_eV": {"Γ": [0.0], "U": [4.72, 4.75, 4.77], "M": [5.12, 5.11, 5.09], "K": [6.34]}, "r2SCAN_splitting_of_top_two_valence_bands_by_strain_and_the_cells_low_symmetry_eV": 0.035, "structure_before_relaxing": {"cell_A": [[6.544, 0.0, 0.0], [-3.272, 5.667, 0.0], [0.0, 0.0, 10.832]], "symbols": ["Cd", "O", "Zn", "O", "Zn", "O", "Zn", "O", "Zn", "O", "Cd", "O", "Zn", "O", "Zn", "O", "Zn", "O", "Zn", "O", "Cd", "O", "Zn", "O", "Zn", "O", "Zn", "O", "Cd", "O", "Zn", "O"], "positions_A": [[-0.0, 1.889, 1.354], [-0.0, 1.889, 3.385], [1.636, 0.945, 4.062], [1.636, 0.945, 0.677], [-0.0, 1.889, 6.77], [-0.0, 1.889, 8.801], [1.636, 0.945, 9.478], [1.636, 0.945, 6.093], [-1.636, 4.723, 1.354], [-1.636, 4.723, 3.385], [-0.0, 3.778, 4.062], [-0.0, 3.778, 0.677], [-1.636, 4.723, 6.77], [-1.636, 4.723, 8.801], [-0.0, 3.778, 9.478], [-0.0, 3.778, 6.093], [3.272, 1.889, 1.354], [3.272, 1.889, 3.385], [4.908, 0.945, 4.062], [4.908, 0.945, 0.677], [3.272, 1.889, 6.77], [3.272, 1.889, 8.801], [4.908, 0.945, 9.478], [4.908, 0.945, 6.093], [1.636, 4.723, 1.354], [1.636, 4.723, 3.385], [3.272, 3.778, 4.062], [3.272, 3.778, 0.677], [1.636, 4.723, 6.77], [1.636, 4.723, 8.801], [3.272, 3.778, 9.478], [3.272, 3.778, 6.093]]}, "structure_after_relaxing": {"cell_A": [[6.544, 0.0, 0.0], [-3.272, 5.667, 0.0], [0.0, 0.0, 10.886]], "symbols": ["Cd", "O", "Zn", "O", "Zn", "O", "Zn", "O", "Zn", "O", "Cd", "O", "Zn", "O", "Zn", "O", "Zn", "O", "Zn", "O", "Cd", "O", "Zn", "O", "Zn", "O", "Zn", "O", "Cd", "O", "Zn", "O"], "positions_A": [[0.016, 1.907, 1.38], [0.019, 1.814, 3.522], [1.641, 0.921, 4.098], [1.742, 0.886, 0.578], [0.006, 1.832, 6.849], [-0.022, 1.851, 8.861], [1.623, 0.918, 9.518], [1.548, 0.868, 6.083], [-1.641, 4.74, 1.302], [-1.715, 4.813, 3.253], [-0.018, 3.856, 4.215], [-0.027, 3.908, 0.565], [-1.669, 4.731, 6.857], [-1.695, 4.707, 8.842], [-0.049, 3.762, 9.483], [-0.076, 3.719, 6.38], [3.249, 1.868, 1.366], [3.252, 1.871, 3.371], [4.901, 0.938, 4.014], [4.791, 0.902, 0.652], [3.292, 1.921, 6.826], [3.264, 1.9, 8.999], [4.893, 0.947, 9.593], [5.027, 0.99, 5.966], [1.613, 4.721, 1.292], [1.712, 4.784, 3.265], [3.284, 3.793, 3.908], [3.267, 3.759, 0.736], [1.76, 4.728, 6.916], [1.645, 4.706, 9.075], [3.284, 3.766, 9.654], [3.435, 3.852, 5.865]]}}, "second_layer": {"material": "ZnO", "cell": "four atoms", "unstrained_a_by_Vegards_law_A": 3.228, "mean_strain_in_plane_percent": 1.36, "strain_along_growth_axis_percent": -1.57, "mean_tensile_stress_in_plane_GPa": 2.6, "mean_bond_lengths_A": {"Zn–O": 1.979}, "band_gap_eV": {"HSE06": 2.499, "HSE06 with spin–orbit coupling": 2.478}, "HSE06_valleys_above_conduction_edge_eV": {"Γ": [0.0], "U": [4.84, 4.84, 4.84], "M": [5.27, 5.27, 5.27], "K": [7.14]}, "r2SCAN_splitting_of_top_two_valence_bands_eV": 0.039, "structure_before_relaxing": {"cell_A": [[3.272, 0.0, 0.0], [-1.636, 2.834, 0.0], [0.0, 0.0, 5.172]], "symbols": ["Zn", "O", "Zn", "O"], "positions_A": [[-0.0, 1.889, 1.293], [-0.0, 1.889, 3.232], [1.636, 0.945, 3.879], [1.636, 0.945, 0.646]]}, "structure_after_relaxing": {"cell_A": [[3.272, 0.0, 0.0], [-1.636, 2.834, 0.0], [0.0, 0.0, 5.132]], "symbols": ["Zn", "O", "Zn", "O"], "positions_A": [[-0.0, 1.889, 1.252], [0.0, 1.889, 3.238], [1.636, 0.945, 3.819], [1.636, 0.945, 0.672]]}}, "superlattice_before_relaxing": {"cell_A": [[6.544, 0.0, 0.0], [-3.272, 5.667, 0.0], [0.0, 0.0, 31.726]], "symbols": ["Cd", "O", "Zn", "O", "Zn", "O", "Zn", "O", "Zn", "O", "Cd", "O", "Zn", "O", "Zn", "O", "Zn", "O", "Zn", "O", "Cd", "O", "Zn", "O", "Zn", "O", "Zn", "O", "Cd", "O", "Zn", "O", "Cd", "O", "Zn", "O", "Zn", "O", "Cd", "O", "Zn", "O", "Zn", "O", "Zn", "O", "Zn", "O", "Zn", "O", "Zn", "O", "Zn", "O", "Zn", "O", "Zn", "O", "Zn", "O", "Zn", "O", "Zn", "O", "Zn", "O", "Zn", "O", "Zn", "O", "Zn", "O", "Zn", "O", "Zn", "O", "Zn", "O", "Zn", "O", "Zn", "O", "Zn", "O", "Zn", "O", "Zn", "O", "Zn", "O", "Zn", "O", "Zn", "O", "Zn", "O"], "positions_A": [[0.016, 1.907, 1.38], [0.019, 1.814, 3.522], [1.641, 0.921, 4.098], [1.742, 0.886, 0.578], [0.006, 1.832, 6.849], [-0.022, 1.851, 8.861], [1.623, 0.918, 9.518], [1.548, 0.868, 6.083], [-1.641, 4.74, 1.302], [-1.715, 4.813, 3.253], [-0.018, 3.856, 4.215], [-0.027, 3.908, 0.565], [-1.669, 4.731, 6.857], [-1.695, 4.707, 8.842], [-0.049, 3.762, 9.483], [-0.076, 3.719, 6.38], [3.249, 1.868, 1.366], [3.252, 1.871, 3.371], [4.901, 0.938, 4.014], [4.791, 0.902, 0.652], [3.292, 1.921, 6.826], [3.264, 1.9, 8.999], [4.893, 0.947, 9.593], [5.027, 0.99, 5.966], [1.613, 4.721, 1.292], [1.712, 4.784, 3.265], [3.284, 3.793, 3.908], [3.267, 3.759, 0.736], [1.76, 4.728, 6.916], [1.645, 4.706, 9.075], [3.284, 3.766, 9.654], [3.435, 3.852, 5.865], [0.016, 1.907, 12.266], [0.019, 1.814, 14.408], [1.641, 0.921, 14.984], [1.742, 0.886, 11.464], [-1.641, 4.74, 12.188], [-1.715, 4.813, 14.139], [-0.018, 3.856, 15.101], [-0.027, 3.908, 11.451], [3.249, 1.868, 12.252], [3.252, 1.871, 14.257], [4.901, 0.938, 14.9], [4.791, 0.902, 11.538], [1.613, 4.721, 12.178], [1.712, 4.784, 14.151], [3.284, 3.793, 14.794], [3.267, 3.759, 11.622], [-0.0, 1.889, 17.581], [0.0, 1.889, 19.567], [1.636, 0.945, 20.147], [1.636, 0.945, 17.001], [-0.0, 1.889, 22.713], [0.0, 1.889, 24.699], [1.636, 0.945, 25.28], [1.636, 0.945, 22.133], [-0.0, 1.889, 27.846], [0.0, 1.889, 29.832], [1.636, 0.945, 30.412], [1.636, 0.945, 27.266], [-1.636, 4.723, 17.581], [-1.636, 4.723, 19.567], [-0.0, 3.778, 20.147], [-0.0, 3.778, 17.001], [-1.636, 4.723, 22.713], [-1.636, 4.723, 24.699], [-0.0, 3.778, 25.28], [-0.0, 3.778, 22.133], [-1.636, 4.723, 27.846], [-1.636, 4.723, 29.832], [-0.0, 3.778, 30.412], [-0.0, 3.778, 27.266], [3.272, 1.889, 17.581], [3.272, 1.889, 19.567], [4.908, 0.945, 20.147], [4.908, 0.945, 17.001], [3.272, 1.889, 22.713], [3.272, 1.889, 24.699], [4.908, 0.945, 25.28], [4.908, 0.945, 22.133], [3.272, 1.889, 27.846], [3.272, 1.889, 29.832], [4.908, 0.945, 30.412], [4.908, 0.945, 27.266], [1.636, 4.723, 17.581], [1.636, 4.723, 19.567], [3.272, 3.778, 20.147], [3.272, 3.778, 17.001], [1.636, 4.723, 22.713], [1.636, 4.723, 24.699], [3.272, 3.778, 25.28], [3.272, 3.778, 22.133], [1.636, 4.723, 27.846], [1.636, 4.723, 29.832], [3.272, 3.778, 30.412], [3.272, 3.778, 27.266]]}, "superlattice_after_relaxing": {"cell_A": [[6.544, 0.0, 0.0], [-3.272, 5.667, 0.0], [0.0, 0.0, 31.726]], "symbols": ["Cd", "O", "Zn", "O", "Zn", "O", "Zn", "O", "Zn", "O", "Cd", "O", "Zn", "O", "Zn", "O", "Zn", "O", "Zn", "O", "Cd", "O", "Zn", "O", "Zn", "O", "Zn", "O", "Cd", "O", "Zn", "O", "Cd", "O", "Zn", "O", "Zn", "O", "Cd", "O", "Zn", "O", "Zn", "O", "Zn", "O", "Zn", "O", "Zn", "O", "Zn", "O", "Zn", "O", "Zn", "O", "Zn", "O", "Zn", "O", "Zn", "O", "Zn", "O", "Zn", "O", "Zn", "O", "Zn", "O", "Zn", "O", "Zn", "O", "Zn", "O", "Zn", "O", "Zn", "O", "Zn", "O", "Zn", "O", "Zn", "O", "Zn", "O", "Zn", "O", "Zn", "O", "Zn", "O", "Zn", "O"], "positions_A": [[0.018, 1.912, 1.381], [0.027, 1.828, 3.539], [1.646, 0.937, 4.103], [1.771, 0.912, 0.637], [0.011, 1.839, 6.847], [-0.023, 1.854, 8.876], [1.617, 0.914, 9.517], [1.548, 0.869, 6.099], [-1.637, 4.755, 1.308], [-1.714, 4.828, 3.275], [-0.012, 3.87, 4.208], [0.012, 3.939, 0.658], [-1.655, 4.734, 6.86], [-1.69, 4.704, 8.858], [-0.051, 3.758, 9.497], [-0.068, 3.722, 6.388], [3.273, 1.897, 1.393], [3.265, 1.889, 3.407], [4.911, 0.958, 4.028], [4.794, 0.913, 0.659], [3.29, 1.917, 6.828], [3.257, 1.892, 9.01], [4.89, 0.946, 9.58], [5.031, 0.994, 5.988], [1.652, 4.754, 1.336], [1.734, 4.803, 3.311], [3.298, 3.806, 3.933], [3.276, 3.777, 0.739], [1.762, 4.728, 6.919], [1.637, 4.702, 9.091], [3.282, 3.761, 9.634], [3.444, 3.853, 5.896], [0.001, 1.883, 12.273], [-0.016, 1.778, 14.434], [1.648, 0.925, 14.944], [1.732, 0.876, 11.477], [-1.663, 4.727, 12.182], [-1.768, 4.801, 14.151], [-0.017, 3.855, 14.985], [-0.038, 3.892, 11.483], [3.244, 1.869, 12.231], [3.248, 1.88, 14.245], [4.858, 0.918, 14.913], [4.781, 0.897, 11.532], [1.617, 4.717, 12.145], [1.73, 4.79, 14.128], [3.251, 3.779, 14.844], [3.261, 3.75, 11.609], [-0.014, 1.831, 17.551], [-0.004, 1.861, 19.531], [1.639, 0.942, 20.139], [1.64, 0.914, 16.926], [0.0, 1.89, 22.709], [0.002, 1.891, 24.685], [1.634, 0.944, 25.294], [1.638, 0.943, 22.112], [0.001, 1.893, 27.88], [0.003, 1.906, 29.865], [1.662, 0.955, 30.412], [1.634, 0.948, 27.269], [-1.686, 4.712, 17.586], [-1.658, 4.717, 19.554], [-0.002, 3.764, 20.099], [-0.01, 3.764, 17.154], [-1.627, 4.718, 22.707], [-1.628, 4.724, 24.683], [0.001, 3.777, 25.298], [0.0, 3.772, 22.086], [-1.642, 4.722, 27.86], [-1.647, 4.728, 29.831], [0.007, 3.814, 30.423], [0.002, 3.78, 27.272], [3.267, 1.885, 17.522], [3.27, 1.884, 19.504], [4.901, 0.94, 20.143], [4.884, 0.911, 16.906], [3.272, 1.881, 22.722], [3.273, 1.885, 24.694], [4.913, 0.944, 25.291], [4.906, 0.942, 22.114], [3.275, 1.9, 27.846], [3.28, 1.918, 29.812], [4.892, 0.953, 30.425], [4.914, 0.948, 27.265], [1.668, 4.713, 17.578], [1.652, 4.718, 19.548], [3.268, 3.756, 20.162], [3.263, 3.765, 16.854], [1.627, 4.718, 22.708], [1.631, 4.724, 24.683], [3.274, 3.781, 25.268], [3.272, 3.77, 22.13], [1.646, 4.723, 27.86], [1.658, 4.731, 29.831], [3.276, 3.782, 30.472], [3.274, 3.784, 27.24]]}, "run_times": ["r²SCAN+rVV10 relaxation of a strained layer in VASP, 2 runs (4 to 32 atoms): 172 to 2,842 s each on 16 vCPUs (AMD EPYC).", "r²SCAN and HSE06 levels of a strained layer in VASP, 2 runs (4 to 32 atoms): 203 to 3,549 s each on 16 vCPUs (AMD EPYC, Intel Xeon).", "r²SCAN levels of a strained layer, without and with spin–orbit coupling, in VASP, 2 runs (4 to 32 atoms): 58 to 915 s each on 16 vCPUs (Intel Xeon).", "r²SCAN relaxation of the superlattice in VASP, 2 runs (96 atoms): 2,341 to 2,868 s each on 60 vCPUs (AMD EPYC)."]}